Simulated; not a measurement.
{"material": "amorphous Ge₄₀Si₂₀Se₃₁.₂S₈.₈", "family": "chalcogenide glasses", "design": {"Ge": 40, "As": 0, "Sb": 0, "Si": 20, "Ga": 0, "chalcogens": {"Se": 78, "S": 22}}, "nominal_atomic_percent": {"Ge": 40, "Si": 20, "Se": 31.2, "S": 8.8}, "method": "A learned potential (a NEP fitted to r²SCAN-D3) cooled 16 melts of about 400 atoms from 1400 K at 0.5 K/ps in LAMMPS. The melts were cooled under 0.1 GPa, which was then released. The densities and neighbours are the potential's, at 300 K, over the 16 that stayed amorphous. The mean coordination counts an atom's neighbours, which lie within 1.18 times the sum of the covalent radii. The neighbours are counted in the same way. The rest are means over small cells, which the potential quenched faster. r²SCAN-D3 in the DFT code relaxed the atoms without spin, in a cell whose volume the potential had set, and HSE06 was run on the result. A gap lies between a cell's highest filled and lowest empty levels at Γ. The gap without tail states leaves about four orbitals per hundred atoms out of each band. The formation energy is from the elements' crystals, with no correction. The quench is many orders of magnitude faster than any real melt's, and the glass has no hydrogen or pores, so a deposited film may be denser or lighter. This composition may crystallise or unmix when it is really melted. In tests r²SCAN-D3 lowered the potential's resting cells by 20 to 75 meV/atom, so the potential's structures are approximate.", "check_against_measurements": {"summary": "This method's density was compared with 44 bulk chalcogenide glasses. It was 5% low on average and 12% low at worst, and a change between any two was off by 4.4% (root mean square). Between like glasses of one series it did no better than keeping the volume of an atom constant. The error follows the composition, for a reason that is unchecked. Ge–As–Se glasses with at most 25% Ge and at least 60% Se were 6 to 10% too light and GeS₂ 12%, while selenides with 33 to 40% Ge were within 2%, glasses with Ga within about 3%, and tellurides 0 to 5% too light. The number density is the same quantity over the known mean mass, so it has the same errors. No deposited film was compared, and nor was any gap, formation energy or coordination number.", "properties": {"density": {"bar": "met", "least_change_taken_as_resolved": "13%"}, "number density": {"bar": "met", "least_change_taken_as_resolved": "13%"}}}, "density_g_per_cm3": {"mean": 3.918, "standard_error": 0.01}, "atoms_per_nm3": {"mean": 37.976, "standard_error": 0.1}, "mean_coordination": {"mean": 3.192, "standard_error": 0.004}, "formation_energy_ev_per_atom": {"mean": -0.097, "standard_error": 0.004}, "r2scan_gap_ev": {"mean": 0.527, "standard_error": 0.07}, "r2scan_gap_without_tail_states_ev": {"mean": 1.396, "standard_error": 0.028}, "hse06_gap_ev": {"mean": 0.813, "standard_error": 0.08}, "hse06_gap_without_tail_states_ev": {"mean": 1.759, "standard_error": 0.034}, "each_glass_density_g_per_cm3": [3.982, 3.895, 3.885, 3.899, 4.005, 3.9, 3.907, 3.94, 3.875, 3.911, 3.91, 3.855, 3.938, 3.978, 3.926, 3.88], "neighbours": {"Ge": {"Ge": {"number": 2.388, "distance_angstrom": 2.502}, "Si": {"number": 0.502, "distance_angstrom": 2.418}, "S": {"number": 0.098, "distance_angstrom": 2.364}, "Se": {"number": 0.825, "distance_angstrom": 2.494}}, "Si": {"Ge": {"number": 1.005, "distance_angstrom": 2.418}, "Si": {"number": 0.506, "distance_angstrom": 2.365}, "S": {"number": 0.707, "distance_angstrom": 2.149}, "Se": {"number": 1.783, "distance_angstrom": 2.307}}, "S": {"Ge": {"number": 0.446, "distance_angstrom": 2.364}, "Si": {"number": 1.607, "distance_angstrom": 2.149}}, "Se": {"Ge": {"number": 1.057, "distance_angstrom": 2.494}, "Si": {"number": 1.143, "distance_angstrom": 2.307}}}, "small_cells": {"asked": 6, "relaxed": 6, "with_hse06": 6, "whose_relaxation_ended_early": 0, "with_crystalline_order": 0}, "run_times": ["a learned potential's quench at 0.5 K/ps in LAMMPS, 4 melts to a run, 4 runs (400 to 401 atoms): 5,323 to 5,681 s each on 4 vCPUs (Intel Xeon).", "a learned potential's quench of 6 small cells in LAMMPS (80 atoms): 245 s on 4 vCPUs (AMD EPYC).", "r²SCAN-D3 relaxation, 6 runs (80 atoms): 57 to 223 s each on 16 vCPUs (AMD EPYC, Intel Xeon).", "r²SCAN-D3 single point, 6 runs (80 atoms): 8 to 14 s each on 16 vCPUs (AMD EPYC).", "HSE06 single point, 6 runs (80 atoms): 30 to 41 s each on 16 vCPUs (AMD EPYC, Intel Xeon)."]}